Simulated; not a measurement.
{"formula": "SrPd4Bi12", "space_group": "Im-3", "property": "plasma frequency and Fermi velocity", "method": {"name": "r²SCAN+rVV10", "program": "The DFT code and BoltzTraP2 26.3.1", "known_error": "In our tests on 28 metals, its plasma frequencies missed the measured ones by 13% in the median and were mostly too high, most of all in the magnets Fe and FeSn, at 1.7 and 2.6 times the measured."}, "notes": ["BoltzTraP2 interpolated the bands from 3147 irreducible k-points. The sums over the Fermi surface are at 300 K, without spin–orbit coupling. The plasma frequency is Drude's, unscreened. All electrons are taken to have one mean free path λ, which isn't calculated. Correlations that make electrons heavier are left out."], "values": {"plasma_frequency_eV": 3.63, "rms_fermi_velocity_1e5_m_per_s": 5.1, "resistivity_times_mean_free_path_1e-16_ohm_m2": 21.4}, "structure": {"cell": {"a": 9.9}, "sites": [["Sr", "2a", 0, 0, 0], ["Pd", "8c", 0.25, 0.25, 0.25], ["Bi", "24g", 0, 0.1592, 0.3394]], "relaxed_in": "r²SCAN+rVV10", "starting_structure": "a calculated one from the Alexandria database"}, "ground_state": {"method": "r²SCAN+rVV10", "program": "dft", "energy_above_hull_meV_per_atom": 17, "magnetic_order": "none"}, "notes_on_the_results": {"notes": ["On their own k-mesh, these sums have 0.55 states per eV and atom at the Fermi level."]}, "run_times": {"this_property": ["r²SCAN+rVV10 single point with band energies, 17 runs (17 atoms, 5×5×5 k-mesh): from 5 s (bands at 18 k-points) to 2.1 min (bands at 628 k-points) on 16 vCPUs, summing to 17 min.", "BoltzTraP2, band interpolation and Boltzmann transport, 7 runs (17 atoms, 6 bands): from 4 s (35 irreducible k-points) to 2.5 min (3,147 irreducible k-points) on 4 vCPUs (AMD EPYC), summing to 3.4 min.", "Together these used 4.6 vCPU-hours."]}}